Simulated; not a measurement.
{"material": "amorphous As₅₀Ga₁₇Se₃₃", "nominal_atomic_percent": {"As": 50.0, "Ga": 17.0, "Se": 33.0}, "how_its_cells_were_made": "A learned potential (a NEP) cooled 6 melts of about 100 atoms (starting temperature 1200 K) at 0.7 K/ps, under 0.3 GPa, and another, PET-MAD, annealed them. VASP, in r²SCAN+rVV10 without spin, then relaxed each glass's atoms and volume at 0 K. The melts were cooled under a load, which was chosen to bring six trial glasses near their measured densities. So fast a quench leaves more disorder than a real glass has, and the composition may really crystallise or unmix.", "cell": "Number 5 of 6. One cell's values scatter about the glass's.", "atoms_in_the_cell": {"As": 49, "Ga": 17, "Se": 32}, "structure": {"method": "A learned potential's quench, last relaxed in r²SCAN+rVV10 by our DFT code.", "cubic_cell_side_angstrom": 13.728, "positions_angstrom": {"As": [[2.32, 13.19, 11.18], [2.06, 6.7, 1.1], [1.71, 10.76, 11.24], [0.96, 1.13, 6.14], [2.18, 0.66, 13.32], [4.83, 5.26, 12.75], [3.59, 7.78, 10.27], [1.71, 1.29, 9.67], [13.17, 5.99, 3.5], [4.28, 5.66, 1.42], [13.46, 10.84, 9.8], [2.51, 12.18, 0.82], [12.76, 1.75, 7.64], [4.72, 13.04, 10.55], [11.32, 8.51, 2.63], [7.54, 1.24, 12.33], [5.11, 8.67, 2.31], [5.43, 11.48, 6.66], [2.26, 13.48, 7.76], [4.52, 13.47, 5.57], [2.85, 3.95, 11.95], [4.0, 2.51, 10.26], [3.27, 8.78, 0.58], [13.3, 8.37, 9.31], [4.97, 1.11, 12.2], [13.28, 9.33, 5.56], [13.69, 4.15, 5.1], [7.77, 12.12, 6.46], [11.54, 3.38, 6.15], [1.76, 6.87, 3.58], [6.42, 10.46, 1.26], [12.57, 11.59, 1.71], [13.49, 9.28, 1.71], [4.98, 10.47, 4.35], [0.9, 7.96, 7.23], [5.51, 0.19, 3.21], [11.77, 7.53, 4.83], [2.94, 11.84, 4.55], [6.73, 11.8, 3.34], [3.06, 13.52, 2.8], [1.19, 9.25, 3.69], [3.47, 10.14, 9.61], [5.0, 12.27, 0.28], [0.19, 1.9, 12.21], [10.29, 10.78, 2.32], [0.67, 11.54, 7.64], [10.73, 2.03, 4.29], [2.44, 9.86, 7.38], [4.76, 7.75, 12.48]], "Ga": [[1.54, 5.01, 10.14], [12.31, 3.07, 1.74], [9.98, 12.0, 12.41], [11.47, 13.55, 4.96], [5.19, 4.37, 4.3], [9.48, 7.66, 12.15], [7.66, 6.43, 8.59], [10.41, 6.73, 1.12], [9.38, 0.47, 8.78], [9.38, 3.14, 0.61], [8.5, 9.77, 6.45], [7.88, 3.16, 6.67], [7.2, 6.58, 4.97], [11.48, 1.5, 12.34], [9.26, 9.09, 9.34], [4.63, 4.96, 7.59], [12.13, 4.92, 12.04]], "Se": [[1.23, 7.44, 10.92], [12.93, 4.53, 9.86], [11.84, 7.19, 12.89], [10.44, 4.59, 2.23], [12.26, 11.5, 13.07], [0.28, 2.61, 3.3], [5.43, 2.97, 6.33], [10.67, 9.78, 7.62], [11.4, 13.5, 7.42], [10.12, 3.57, 12.04], [8.19, 13.0, 13.66], [5.28, 11.15, 11.92], [0.01, 3.89, 13.63], [8.1, 8.69, 4.36], [7.86, 12.37, 8.88], [10.83, 13.56, 10.73], [3.6, 3.7, 2.63], [7.15, 5.05, 3.17], [8.87, 9.95, 11.55], [7.1, 2.62, 0.52], [8.21, 6.99, 0.28], [9.69, 6.7, 9.94], [7.05, 8.77, 8.29], [8.66, 5.52, 6.58], [10.93, 1.19, 0.98], [5.9, 5.25, 9.58], [8.42, 1.72, 4.87], [2.3, 4.54, 7.91], [4.82, 6.52, 5.68], [0.08, 13.12, 4.74], [8.68, 2.69, 8.87], [10.48, 11.37, 4.59]]}}, "density": {"method": "The volume that VASP's r²SCAN+rVV10 gave after the learned potential's quench.", "known_error": "It was about 4% under the measured density in 32 chalcogenide glasses and films.", "g_per_cm3": 4.74}, "thermal_conductivity": {"method": "Calculated by the harmonic theory of Allen and Feldman, in r²SCAN+rVV10 without spin, by our plane-wave PAW DFT code. That relaxed the cell's atoms again at its volume, to 0.003 eV/Å, and found its force constants by perturbation theory, at 420 eV and Γ. They were interpolated to 4×4×4 wavevectors. The long-ranged forces of the Born charges are left out in this cell, where the filled and empty levels at that k-point, which may be a defect's, lie within 0.5 eV, and the levels there are smeared by 0.05 eV. A mode's diffusivity sums its couplings to the others by the heat flux, and we gave that sum's delta function a Gaussian's standard deviation of 0.5 meV, which is four spacings of the lower half of the modes. The modes have Bose–Einstein statistics, and the structure is frozen at every temperature. Anharmonicity, the long free paths of sound waves, any electrons' heat and a film's interfaces are left out.", "known_error": "It usually reads low, and it failed its check on changes. For about 35 chalcogenide glasses and films at room temperature, it gave a median of about 0.75 of the measured value, and 0.6 to 1.15 for eight in ten. Most bulk selenides read about 0.7, as did Ge₂Sb₂Te₅, the best-measured film, while one laboratory's films and two Te-rich glasses mostly read high. It followed the changes among bulk Ge–Ga–Se glasses, but among like tellurides it did worse than assuming none. Other temperatures are unchecked, and many such glasses soften or crystallise below 600 K.", "at_300_k_w_per_m_k": 0.184, "along_x_y_and_z_at_300_k_w_per_m_k": [0.162, 0.195, 0.195], "by_temperature_w_per_m_k": {"100 K": 0.162, "150 K": 0.175, "200 K": 0.18, "250 K": 0.183, "300 K": 0.184, "400 K": 0.186, "500 K": 0.187, "600 K": 0.187}}, "run_times": ["r²SCAN+rVV10 relaxation, perturbation theory and Allen–Feldman sums in our DFT code (98 atoms): 2,486 s on 16 vCPUs (AMD EPYC)."]}